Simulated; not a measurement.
{"formula": "In2GaI8", "space_group": "C2/m", "property": "band gap", "method": {"name": "HSE06, without phonons or spin–orbit coupling, but for the values that name the coupling", "program": "dft", "known_error": "We have no test on such magnets, and in our tests on 44 magnetic insulators of 3d metals HSE06 missed the measured gap by 0.7 eV on average."}, "notes": ["Whether the gap is direct is judged in the zone of the magnetic cell, which is twice as large as the crystal's primitive cell and folds its bands.", "That is with the moments along c, and is only an estimate, since a magnet's band edges may be other states in the two methods.", "The remaining notes are on the crystal's structure and ground state.", "r²SCAN+rVV10 can choose the wrong magnetic order, or give one to a crystal that really has none."], "caution": "The crystal's structure or ground state is in some doubt; see the notes after the results.", "structure": {"cell": {"a": 14.93, "b": 8.585, "c": 7.023, "beta": 91.06}, "sites": [["In", "4i", 0.1745, 0, 0.608], ["Ga", "2a", 0, 0, 0], ["I", "4i", 0.1767, 0, 0.2181], ["I", "4i", 0.3459, 0, 0.7317], ["I", "8j", 0.0773, 0.245, 0.7572]], "relaxed_in": "r²SCAN+rVV10", "starting_structure": "a calculated one from the Alexandria database"}, "values": {"band_gap_eV": 0.63, "gap_type": "indirect", "least_direct_gap_eV": 0.77, "band_gap_with_spin_orbit_eV": 0.61, "sizes_of_the_largest_moments_within_atomic_spheres_μB": {"Ga": 0.3}}, "ground_state": {"method": "r²SCAN+rVV10", "program": "dft", "energy_above_hull_meV_per_atom": 86, "band_gap_eV": 0.25, "band_gap_with_spin_orbit_eV": 0.23, "magnetic_order": "antiferromagnetic"}, "notes_on_the_results": {"notes": ["The gap with spin–orbit coupling is HSE06's, less the 0.02 eV that the coupling takes from the gap in r²SCAN+rVV10 on this structure.", "The coupling changes the ground state's gap by at most a third, and on average narrows its direct gaps by under a third of the least one, so the bands are taken not to be inverted by it.", "The remaining notes are on the crystal's structure and ground state.", "The crystal's relaxation moved far from the starting structure.", "The ground state's band edges weren't searched for again with spin–orbit coupling, so its gap with that may be too wide."]}, "run_times": {"this_property": ["HSE06 single point with band energies, 2 runs (22 atoms, 12 k-points, bands at 5 k-points, spin-polarised): 93 s to 1.9 min each on 32 vCPUs (Intel Xeon)."]}}